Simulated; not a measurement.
{"property": "formation energy and charge levels of a defect in a 2D semiconductor or insulator", "host": "monolayer MoS₂ (2H)", "formula": "MoS2", "defect": "an adatom of In", "symbol": "In_ad", "series": ["Adatoms on monolayer MoS₂, with what is put in changing", "Monolayers with In as an adatom, with the host changing", "In_ad in monolayer MoS₂, with the biaxial strain changing"], "method": "Plane-wave PAW DFT in our DFT code, on a free-standing monolayer that repeats only in its plane, with no symmetry and no vibrations. r²SCAN+rVV10 made 74 rough relaxations in a cell of 48 sites at one k-point, from different sites, remade bonds, random moves and net spins, and from the lowest neutral shapes among 120 relaxations in the learned potential PET-MAD and in another. r²SCAN+rVV10 relaxed the lowest few at each charge in the main cell of 108 sites at Γ, and HSE06, which has no dispersion here, relaxed the lowest few of those, and each charge's shape at the next. r²SCAN+rVV10 also tried HSE06's lowest. rev-vdW-DF2 relaxed only r²SCAN+rVV10's lowest, or failing that HSE06's. Each of these three functionals has its own lattice, which is held. Forces were brought under 0.025 eV/Å. The charges from −2 to +2 were tried. The screened hybrid is a single point on HSE06's structure. It is r²SCAN with a share of exact exchange that follows the sheet's calculated screening, from 6% at short range to 100% at long range. Spin–orbit coupling is only in the values that name it, which are single points with any moment along the normal. Each listed charge's lowest state in the main cell was tested by our DFT code's search for lower electronic states. A charged cell is corrected to a lone defect by our own form of the dielectric-slab correction (after Komsa and others, Phys. Rev. X 4, 031044), with r²SCAN+rVV10's static polarisabilities and the far atoms' potentials.", "lab_check_and_known_error": "This kind missed its lab check for levels, sites and ionisation energies, and passed it for the type of doping. The levels were measured by tunnelling in Mo and W dichalcogenides on substrates, while these sheets are free, and are themselves uncertain by 0.1 to 0.35 eV. With spin–orbit shifts added, HSE06's one-electron levels missed 21 measured depths by 0.30 eV on average (14% of the gap, against a mark of 10%), mostly by being shallower, and ordered 87% of clearly different pairs rightly. Its charge transition levels missed 12 by 0.29 eV (15%), the screened hybrid's by 0.27 (14%), and both ordered only 55% rightly. HSE06 had the measured type of doping in 24 of 26 cases, and the site, shape or spin in 10 of 14, some of them measured on thicker crystals, and two hosts' ionisation energies missed by 3% on average. Before doubtful measurements were set aside those were 25 of 29, 10 of 15 and, for three hosts, 6%. No formation energy was checked against a measurement. In r²SCAN+rVV10, and mostly in Mo and W dichalcogenides, a cell about twice as large moved formation energies and levels by 0.02 eV on average (under 1% of the mean energy or gap), though a shallow carrier's can move by 0.2. In that functional VASP repeated 49 formation energies to 0.02 eV on average (0.7% of their mean size), and 99 levels to under 0.01 eV (0.3% of the gap). In 59 cases from across this kind, a search with three times the starts found an HSE06 state that was over 0.1 eV lower (4% of a typical gap) at 10 of 195 charges, by up to 0.85 eV, though at none in a Mo or W dichalcogenide.", "definitions": "A defect counts as named while its guests stay near their sites and no other atom leaves its own by most of a bond. Other defects of the same atoms, such as swaps, weren't searched in full. Charge transition levels are thermodynamic, between the lowest shapes and spins found at each charge, and include the weakly screened energy of charging a sheet in vacuum. Of the band gaps, only the screened hybrid's and G₀W₀'s have that energy too, so a level just beyond another method's edge (a negative depth) can be inside a free sheet's gap. The screened hybrid's depths can be a few tenths of an eV too large, as its gap is mostly wider than G₀W₀'s and lacks spin–orbit coupling. A substrate or a dielectric would narrow the gap, and make donors and acceptors shallower. A carrier spreads over the cell if its mean weight on the outer half of the atoms is over 60% of that on all. A charge that is only such a carrier isn't counted, and a method that doesn't hold a charge has no value for its levels. A defect that is positive at mid-gap acts as a donor, and one that is negative as an acceptor, while a neutral one may still be a deep trap. There two charges are given where a level lies within 0.1 eV, and a neutral defect's spread carrier counts as given up. The screening length is 2π times the in-plane polarisability. One-electron levels are Kohn–Sham eigenvalues above that method's valence band, aligned by the far atoms with no charge correction. They're among the ten bands on either side of the last filled one, less those that spread over the cell. Without spin or spin–orbit coupling each holds two electrons. HSE06's solid reservoirs have r²SCAN+rVV10's cells, which are scaled to its own minimum unless they hold layers, chains or molecules. In a limit that is rich in one of the host's elements, the monolayer sets the other's, and no further compound is considered. A method in which the monolayer is unstable against its elements has no such limits. Heights count from the bent sheet, and nearest atoms are in Å from the defect's middle, with z along the normal. Moments are Hirshfeld's. A small v is a vacancy.", "notes": ["At the charge +2, r²SCAN+rVV10 didn't hold a further hole at the defect.", "At the charge -1, r²SCAN+rVV10 didn't hold a further electron at the defect.", "At the charge -2, r²SCAN+rVV10 didn't hold a further electron at the defect."], "host_values": {"lattice_constants_Å": {"HSE06": [3.15], "r²SCAN+rVV10": [3.172], "rev-vdW-DF2": [3.17]}, "bonds_in_HSE06_Å": {"Mo–S": [2.39]}, "band_gap_eV": {"HSE06": 2.22, "screened hybrid": 2.75, "r²SCAN+rVV10": 1.77, "rev-vdW-DF2": 1.73, "r²SCAN+rVV10 with spin–orbit coupling": 1.73, "G₀W₀ from r²SCAN, on HSE06's structure": 2.49}, "valence_band_from_the_vacuum_eV": {"HSE06": -6.38, "screened hybrid": -6.66, "r²SCAN+rVV10": -6.16, "rev-vdW-DF2": -6.16, "r²SCAN+rVV10 with spin–orbit coupling": -6.12}, "static_screening_length_in_r²SCAN+rVV10_Å": 42.2, "formation_energy_eV_per_formula_unit": {"HSE06": -2.92, "r²SCAN+rVV10": -2.78, "rev-vdW-DF2": -2.68}}, "formation_energy_when_neutral_eV": {"caution": "Some of these results are doubtful; see the notes after them.", "from solid In (I4/mmm)": {"HSE06": 1.24, "r²SCAN+rVV10": 1.15, "rev-vdW-DF2": 1.05}, "notes_on_the_results": {"caution": ["The defect overlaps its images, so this value depends on the cell's size. In r²SCAN+rVV10 it moves by +0.18 eV from Γ to the zone's boundary. In r²SCAN+rVV10 and rev-vdW-DF2 a carrier spreads over the cell, unlike in HSE06."]}}, "energy_released_as_the_free_neutral_atom_joins_the_sheet_eV": {"HSE06": 1.08, "r²SCAN+rVV10": 1.5, "rev-vdW-DF2": 1.37}, "charge_with_the_Fermi_level_at_mid_gap": {"HSE06": "+1", "screened hybrid": "+1", "r²SCAN+rVV10": "+1", "rev-vdW-DF2": "+1"}, "charges_stable_within_the_gap": {"HSE06": [1, 0], "screened hybrid": [1, 0]}, "charge_transition_levels": [{"transition": "(+1/0)", "caution": "Some of these results are doubtful; see the notes after them.", "from_the_vacuum_eV": {"HSE06": -4.66, "screened hybrid": -4.68, "r²SCAN+rVV10": -4.81, "rev-vdW-DF2": -4.83, "r²SCAN+rVV10 with spin–orbit coupling": -4.81}, "above_the_valence_band_eV": {"HSE06": 1.72, "screened hybrid": 1.98, "r²SCAN+rVV10": 1.35, "rev-vdW-DF2": 1.33, "r²SCAN+rVV10 with spin–orbit coupling": 1.31}, "below_the_conduction_band_eV": {"HSE06": 0.51, "screened hybrid": 0.77, "r²SCAN+rVV10": 0.42, "rev-vdW-DF2": 0.4, "r²SCAN+rVV10 with spin–orbit coupling": 0.42}, "notes_on_the_results": {"caution": ["The defect overlaps its images, so this value depends on the cell's size. In r²SCAN+rVV10 it moves by +0.18 eV from Γ to the zone's boundary. In r²SCAN+rVV10, rev-vdW-DF2 and r²SCAN+rVV10 with spin–orbit coupling a carrier spreads over the cell, unlike in HSE06."]}}], "agreement_of_the_methods": "HSE06, r²SCAN+rVV10 and rev-vdW-DF2 agree on the sign of the formation energy from the elements, and span 0.19 eV, or 15% of the largest. HSE06, screened hybrid, r²SCAN+rVV10 and rev-vdW-DF2 agree on its charge at mid-gap. From the vacuum, the 4 functionals' (+1/0) levels span 0.17 eV, or 8% of HSE06's gap.", "states": [{"charge": 1, "method": "HSE06", "net_spin_μB": 0, "structure": "One In lies 2.38 Å beyond the sheet's outer plane of atoms, in line with a site of Mo along the normal, with 3 S at 3.01 Å.", "Bader_charges_e": ["In +0.81"], "one_electron_levels_in_the_gap_eV": {"HSE06": [], "r²SCAN+rVV10 with spin–orbit coupling": []}, "charge_correction_eV": 0.99, "nearest_atoms": ["In 0.00 0.00 3.95", "S 0.00 1.84 1.57", "S 1.59 -0.92 1.57", "S -1.59 -0.92 1.57", "Mo 0.00 0.00 0.03"], "next_states_found": [{"higher_by_eV": {"HSE06": 0.1}, "net_spin_μB": 0, "structure": "One In lies 2.45 Å beyond the sheet's outer plane of atoms, in a hollow, with 3 S at 3.06 Å."}]}, {"charge": 0, "method": "HSE06", "net_spin_μB": 1, "structure": "One In lies 2.26 Å beyond the sheet's outer plane of atoms, in line with a site of Mo along the normal, with 3 S at 2.92 Å.", "largest_moments_μB": ["Mo 0.34", "Mo 0.07", "Mo 0.07", "Mo 0.07", "Mo 0.05", "Mo 0.05", "Mo 0.05"], "Bader_charges_e": ["In +0.74"], "one_electron_levels_in_the_gap_eV": {"HSE06": ["1.91: up, filled, 78% on Mo, 20% on S"], "r²SCAN+rVV10 with spin–orbit coupling": []}, "nearest_atoms": ["In 0.00 0.00 3.82", "S 0.00 1.84 1.55", "S 1.60 -0.92 1.55", "S -1.60 -0.92 1.55", "Mo 0.00 0.00 0.02"]}], "run_times": ["r²SCAN+rVV10 single point in our DFT code (48 atoms): 16 s on 4 vCPUs (AMD EPYC).", "r²SCAN+rVV10 rough relaxations of the search, up to eight in turn, in our DFT code, 16 runs (49 atoms): 23 to 5,257 s each on 4 vCPUs (AMD EPYC, Intel Xeon).", "relaxations with a learned potential, and not DFT (49 atoms): 7 s on one shared H100.", "relaxations with the learned potential PET-MAD, and not DFT (49 atoms): 154 s on 16 vCPUs (AMD EPYC).", "r²SCAN+rVV10 single point in our DFT code, 4 runs (108 to 109 atoms): 25 to 50 s each on 16 vCPUs (AMD EPYC).", "r²SCAN+rVV10 relaxation in our DFT code, 11 runs (109 atoms): 31 to 2,910 s each on 16 vCPUs (AMD EPYC, Intel Xeon).", "HSE06 single point in our DFT code (108 atoms): 13 s on one H200.", "HSE06 relaxation in our DFT code (109 atoms): 13 s on one H100.", "HSE06 relaxation in our DFT code, 2 runs (109 atoms): 11 to 16 s each on one H200.", "HSE06 search for a lower electronic state in our DFT code, 2 runs (109 atoms): 33 to 41 s each on one H200.", "HSE06 search for a lower electronic state in our DFT code (109 atoms): 1,170 s on 32 vCPUs (AMD EPYC 9755).", "r²SCAN+rVV10 search for a lower electronic state in our DFT code, 2 runs (109 atoms): 162 to 238 s each on 16 vCPUs (AMD EPYC).", "screened hybrid single point in our DFT code (108 atoms): 22 s on one H200.", "screened hybrid single point with a search for a lower electronic state in our DFT code, 2 runs (109 atoms): 28 to 88 s each on one H200.", "rev-vdW-DF2 single point in our DFT code (108 atoms): 21 s on 16 vCPUs (AMD EPYC).", "rev-vdW-DF2 relaxation with a search for a lower electronic state in our DFT code, 2 runs (109 atoms): 40 to 102 s each on 16 vCPUs (AMD EPYC).", "r²SCAN+rVV10 spin–orbit single point in our DFT code (108 atoms): 10 s on one H200.", "r²SCAN+rVV10 spin–orbit single point with a search for a lower electronic state in our DFT code, 2 runs (109 atoms): 17 to 36 s each on one H200."]}